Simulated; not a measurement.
{"formula": "PdP2O7", "space_group": "P2_1/c", "property": "electric field gradients and quadrupole couplings", "method": {"name": "r²SCAN", "program": "dft", "known_error": "In our tests on 74 crystals, 83 quadrupole couplings of various elements lay typically 10% from the measured ones, and within 25% four times in five, though small ones can be far off."}, "notes": ["The gradients are for atoms at rest. Vzz is the tensor's principal value of largest size. A coupling is the size of eQVzz/h, for the isotope's tabulated quadrupole moment Q (Stone, IAEA, INDC(NDS)-0833, 2021). A site's number counts its element's sites in the structure's order.", "The remaining notes are on the crystal's structure and ground state.", "In our tests on compounds of Rh, Ir, Pd, Pt or Au with oxygen or a halogen, the gap in r²SCAN was typically 30 to 50% narrower than HSE06's, which may itself be too wide."], "caution": "Some of these results are doubtful; see the notes after them.", "values": {"sites": {"Pd1": {"Vzz_1e21_V_per_m2": null}, "Pd2": {"Vzz_1e21_V_per_m2": null}, "P1": {"Vzz_1e21_V_per_m2": 5.0, "asymmetry": 0.07}, "P2": {"Vzz_1e21_V_per_m2": 4.57, "asymmetry": 0.1}, "O1": {"Vzz_1e21_V_per_m2": 12.8, "asymmetry": 0.73, "Vzz_axis": "at 33° to its shortest bond (to P)", "isotope": "17O", "quadrupole_coupling_size_MHz": 7.93, "highest_NQR_line_MHz": 2.19}, "O2": {"Vzz_1e21_V_per_m2": 13.3, "asymmetry": 0.59, "Vzz_axis": "at 33° to its shortest bond (to P)", "isotope": "17O", "quadrupole_coupling_size_MHz": 8.25, "highest_NQR_line_MHz": 2.34}, "O3": {"Vzz_1e21_V_per_m2": 13.5, "asymmetry": 0.42, "Vzz_axis": "at 24° to its shortest bond (to P)", "isotope": "17O", "quadrupole_coupling_size_MHz": 8.36, "highest_NQR_line_MHz": 2.43}, "O4": {"Vzz_1e21_V_per_m2": 12.8, "asymmetry": 0.69, "Vzz_axis": "at 30° to its shortest bond (to P)", "isotope": "17O", "quadrupole_coupling_size_MHz": 7.91, "highest_NQR_line_MHz": 2.2}, "O5": {"Vzz_1e21_V_per_m2": 13.1, "asymmetry": 0.67, "Vzz_axis": "at 33° to its shortest bond (to P)", "isotope": "17O", "quadrupole_coupling_size_MHz": 8.09, "highest_NQR_line_MHz": 2.26}, "O6": {"Vzz_1e21_V_per_m2": 13.1, "asymmetry": 0.53, "Vzz_axis": "at 30° to its shortest bond (to P)", "isotope": "17O", "quadrupole_coupling_size_MHz": 8.08, "highest_NQR_line_MHz": 2.31}, "O7": {"Vzz_1e21_V_per_m2": 13.1, "asymmetry": 0.47, "Vzz_axis": "at 28° to its shortest bond (to P)", "isotope": "17O", "quadrupole_coupling_size_MHz": 8.12, "highest_NQR_line_MHz": 2.34}}}, "structure": {"cell": {"a": 7.101, "b": 7.869, "c": 9.391, "beta": 113.19}, "sites": [["Pd", "2a", 0, 0, 0], ["Pd", "2d", 0.5, 0, 0.5], ["P", "4e", 0.0676, 0.1782, 0.3199], ["P", "4e", 0.3453, 0.747, 0.2078], ["O", "4e", 0.0576, 0.1866, 0.1544], ["O", "4e", 0.1226, 0.1412, 0.8829], ["O", "4e", 0.1513, 0.6301, 0.1821], ["O", "4e", 0.199, 0.0352, 0.4207], ["O", "4e", 0.277, 0.5996, 0.6011], ["O", "4e", 0.4472, 0.7142, 0.8809], ["O", "4e", 0.5007, 0.6372, 0.1761]], "relaxed_in": "r²SCAN", "starting_structure": "a guess, made by putting other elements into another crystal's structure, and relaxing or resizing it with learned potentials"}, "ground_state": {"method": "r²SCAN", "program": "dft", "energy_above_hull_meV_per_atom": 0, "magnetic_order": "none"}, "notes_on_the_results": {"notes": ["In 10²¹ V/m², Vzz comes out as +4.48 (asymmetry 0.20) at Pd1 and +1.86 (asymmetry 0.29) at Pd2. That isn't given as a value, since it's what is left of large parts that cancel, on which our codes have disagreed.", "By Löwdin's projections, O2's p orbital along the axis of Vzz holds 1.46 electrons, and the two across it 1.77 each on average; O3's p orbital along the axis of Vzz holds 1.47 electrons, and the two across it 1.79 each on average; O7's p orbital along the axis of Vzz holds 1.46 electrons, and the two across it 1.77 each on average. These counts move charge from anions to cations, so they compare only between sites with like neighbours, and to about 0.03 electron. In our tests such counts followed large changes of a gradient, but not always those of about 10%."]}, "run_times": {"this_property": ["r²SCAN single point with electric field gradients (40 atoms, 80 k-points): 22 s on 16 vCPUs (AMD EPYC).", "r²SCAN single point (40 atoms, 80 k-points): 28 s on 16 vCPUs (AMD EPYC).", "Together these used 13 vCPU-minutes."]}}